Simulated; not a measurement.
{"formula": "AgZnSn", "space_group": "I4/mmm", "property": "electric field gradients and quadrupole couplings", "method": {"name": "r²SCAN", "program": "dft", "known_error": "In our tests on 74 crystals, 83 quadrupole couplings of various elements lay typically 10% from the measured ones, and within 25% four times in five, though small ones can be far off."}, "notes": ["The gradients are for atoms at rest. Vzz is the tensor's principal value of largest size. A coupling is the size of eQVzz/h, for the isotope's tabulated quadrupole moment Q (Stone, IAEA, INDC(NDS)-0833, 2021).", "Spin–orbit coupling is left out, which can move the gradients at and beside Sn. In our tests it moved some heavy elements' by next to nothing, and Bi's in Bi₂Se₃ by over half.", "The remaining notes are on the crystal's structure and ground state.", "r²SCAN puts grey tin, the reference for Sn, about 0.1 eV per atom too far below white tin, the metal (against the real difference in Mehl et al., arXiv:2010.07168). So a metal's formation energy can be about 0.1 eV too high for each Sn atom, as our fit to measured intermetallics also finds, with a wide scatter. That changes its energy above the hull only where elemental Sn is a competing phase."], "caution": "Some of these results are doubtful; see the notes after them.", "values": {"sites": {"Ag": {"Vzz_1e21_V_per_m2": 0.91, "asymmetry": 0.0}, "Zn": {"Vzz_1e21_V_per_m2": 0.16, "asymmetry": 0.0, "Vzz_axis": "along c", "isotope": "67Zn", "quadrupole_coupling_size_MHz": 0.472, "highest_NQR_line_MHz": 0.142}, "Sn": {"Vzz_1e21_V_per_m2": 4.37, "asymmetry": 0.0}}}, "structure": {"cell": {"a": 3.09, "c": 24.876}, "sites": [["Ag", "4e", 0, 0, 0.1557], ["Zn", "4e", 0, 0, 0.2794], ["Sn", "4e", 0, 0, 0.4334]], "relaxed_in": "r²SCAN", "starting_structure": "a calculated one from the Alexandria database"}, "ground_state": {"method": "r²SCAN", "program": "dft", "energy_above_hull_meV_per_atom": 106, "magnetic_order": "none"}, "notes_on_the_results": {"notes": ["At Zn, a coarser mesh of k-points changes the gradient by 21%.", "At Ag and Sn, a coarser mesh of k-points may change the gradient by up to a quarter, or by 0.04 × 10²¹ V/m² where it is small."]}, "run_times": {"this_property": ["r²SCAN single point with electric field gradients (6 atoms, 3,872 k-points): 13 s on 16 vCPUs (AMD EPYC).", "r²SCAN single point with electric field gradients (6 atoms, 2,048 k-points): 43 s on 4 vCPUs (Intel Xeon).", "Together these used 6.3 vCPU-minutes."]}}